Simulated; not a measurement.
{"what": "The passage of one W atom through monolayer h-BN with a Stone–Wales defect.", "series": ["Metals through monolayer h-BN with a Stone–Wales defect (the metal changes)", "W through openings in monolayer h-BN (the opening changes)", "W through sheets with a Stone–Wales defect (the sheet changes)"], "method": "Plane-wave PAW DFT in our DFT code, with a smooth cutoff about 510 eV, Gaussian smearing of 0.01 eV, a dipole correction and a search for lower electronic states at each minimum and top. Structures, and every value that names no other method, are from r²SCAN+rVV10 on Γ alone, at its own lattice constant. The values of HSE06+rVV10, rev-vdW-DF2, RPBE are single points at those structures, and not their own minima or saddles. HSE06's rVV10 has our DFT code's own fitted damping. RPBE has no dispersion. The periodic cell is neutral, with one guest, and the sheet free-standing, with no substrate, metal film or field. Energies are static, with no zero-point or thermal terms, and with collinear spin and no spin–orbit coupling.", "search": "The learned potential PET-MAD-S 1.6 proposed the structures: it dropped the atom on up to ten spots of each face (or of one, where they're alike) and put it at 16 random places in the sheet, all within 2.5 Å of the defect's middle, and relaxed 14 ways through, of which 2 had their minima relaxed in DFT. The minima and tops given here were then relaxed in r²SCAN+rVV10, with every atom free and the cell fixed, the tops by a climbing elastic band. The atom was also dropped into the widest channel in r²SCAN+rVV10 itself. The path is the lowest over all those hops, which may be joined through copies by symmetry. Hops that looked far lower than the highest weren't climbed. No path was tried on which the atom stays behind in place of one of the sheet's, so a lower route may exist.", "lab_check": "The barriers are unchecked, as we found no measured one for a metal's passage through a known opening. Against related measurements, mostly on supported sheets or bulk crystals, r²SCAN+rVV10 missed two of our marks. Taking a top under the free atom's energy plus 0.3 eV as passable, it gave 4 of 5 reported outcomes (3 of them inferred with DFT's help), but not the only one that was blocked, Au at bilayer silica. For K on graphene it gave a binding 46% (0.46 eV) stronger, and a height just over 7% lower, than those on graphite, against marks of 25% and 7%. It met our marks on 6 bond lengths in graphene's holes (1.2% off on average; 4 are EXAFS fits of N-doped carbon powders) and on adatoms' sites and magnetism (5 of 6 right, but not Co's site).", "known_errors": "The search can miss a lower path or minimum. A second one, with other random starts and twice the effort, moved 5 of 58 random cases' barriers by over 0.1 eV: one down by 0.4 eV (53%), and four up by 8 to 14%. Another learned potential led DFT to a barrier over 0.1 eV lower in 2 of 27 (by 4 to 5%), and to such a deeper minimum in 1 of 28 (by 7% of its binding). Cells about twice as large moved 10 barriers by 0.05 eV on average (1.5% of their mean, but 45% of the smallest), and their binding energies by up to 7%, though the cases that depend most on the k-mesh weren't among them. In 4 cases VASP, on the same structures, differed by up to 0.02 eV in the barrier (at most 8%) and up to 0.13 eV in the binding energy (29% of that one).", "definitions": "A minimum counts if the guest has pulled none of the sheet's atoms from its place and lies within 3.3 Å of the defect's axis, or else only where no other was found. A landing is the lowest such one that an atom dropped from that side relaxed into, which can lie within the sheet, or at which the proposed paths stopped at over 0.5 Å from the middle on that side, if the way from there has the same top. A barrier is the path's top over that landing, so it leaves out the energy to get away again afterwards. The binding energy is the free atom's and the empty sheet's, less that of the deepest minimum that counts, which needn't lie on the path. A height is over the sheet's middle plane, as that lies about the atom. The solid metal is bcc W.", "empty_sheet": {"cell": "B36N36", "unstrained_lattice_constant_A": 2.499, "faces_are_alike": false, "widest_straight_channel_radius_to_the_nuclei_A": 1.52, "buckling_A": 1.64, "cell_moment_muB": {"r²SCAN+rVV10": 0.0, "HSE06+rVV10": 0.0, "rev-vdW-DF2": 0.0, "RPBE": 0.0}, "highest_filled_and_lowest_empty_level_from_the_upper_vacuum_eV": {"r²SCAN+rVV10": [-5.66, -1.74], "HSE06+rVV10": [-6.22, -1.52]}, "about": "This is the lowest form that was found from starts near the plain cut. One whose atoms have hopped to other sites could be lower.", "largest_move_as_the_opening_relaxed_A": 0.89}, "free_atom_moment_muB": {"r²SCAN+rVV10": 6.0, "HSE06+rVV10": 6.0, "rev-vdW-DF2": 6.0, "RPBE": 6.0}, "outcome": "In the atom's deepest minimum the rotated bond has turned back, so the defect is gone, which gains the sheet alone 7.2 eV in r²SCAN+rVV10. The lowest path that was found goes by way of that healed sheet, so its top is no barrier for passing through the defect, and neither that nor a binding energy is given.", "landing_from_above": {"height_A": 1.7, "nearest_neighbours_A": {"N": [2.0, 2.15], "B": [2.06, 2.2, 2.62]}, "guest_hirshfeld_moment_muB": 1.66, "guest_bader_charge_e": 0.85, "sheet_bonds_opened": ["N–N from 1.45 to 3.13 Å"], "largest_move_of_a_sheet_atom_A": 1.79, "cell_moment_muB": {"r²SCAN+rVV10": 2.0, "HSE06+rVV10": 2.0, "rev-vdW-DF2": 2.0, "RPBE": 2.0}, "highest_filled_and_lowest_empty_level_from_the_upper_vacuum_eV": {"r²SCAN+rVV10": [-4.37, -2.84], "HSE06+rVV10": [-4.8, -2.57]}}, "landing_from_below": {"height_A": -1.52, "nearest_neighbours_A": {"N": [1.95], "B": [2.02, 2.04, 2.08]}, "guest_hirshfeld_moment_muB": 0.0, "guest_bader_charge_e": 0.54, "sheet_bonds_opened": ["B–B from 1.69 to 2.23 Å", "B–N from 1.49 to 2.66 Å"], "largest_move_of_a_sheet_atom_A": 1.95, "cell_moment_muB": {"r²SCAN+rVV10": 0.0, "HSE06+rVV10": 0.0, "rev-vdW-DF2": 0.0, "RPBE": 0.0}, "highest_filled_and_lowest_empty_level_from_the_upper_vacuum_eV": {"r²SCAN+rVV10": [-4.3, -2.85], "HSE06+rVV10": [-4.8, -2.76]}}, "deepest_minimum": {"height_A": 2.73, "nearest_neighbours_A": {"N": [2.73], "B": [3.07, 3.1, 3.1]}, "guest_hirshfeld_moment_muB": 5.57, "guest_bader_charge_e": 0.08, "sheet_bonds_opened": ["B–B from 1.69 to 2.51 Å", "N–N from 1.45 to 2.50 Å"], "sheet_bonds_made": ["B–N from 2.47 to 1.44 Å", "B–N from 2.64 to 1.45 Å"], "largest_move_of_a_sheet_atom_A": 1.05, "cell_moment_muB": {"r²SCAN+rVV10": 6.0, "HSE06+rVV10": 6.0, "rev-vdW-DF2": 6.0, "RPBE": 6.0}, "highest_filled_and_lowest_empty_level_from_the_upper_vacuum_eV": {"r²SCAN+rVV10": [-3.88, -1.95], "HSE06+rVV10": [-4.38, -2.28]}}, "top_of_the_path": {"height_A": 1.58, "nearest_neighbours_A": {"B": [2.14, 2.24, 2.39, 2.44], "N": [2.25, 2.38]}, "guest_hirshfeld_moment_muB": 1.68, "guest_bader_charge_e": 0.44, "largest_move_of_a_sheet_atom_A": 0.25, "cell_moment_muB": {"r²SCAN+rVV10": 2.0, "HSE06+rVV10": 2.0, "rev-vdW-DF2": 2.0, "RPBE": 2.0}, "highest_filled_and_lowest_empty_level_from_the_upper_vacuum_eV": {"r²SCAN+rVV10": [-4.25, -3.32], "HSE06+rVV10": [-4.46, -2.95]}, "energy_of_bending_the_sheet_alone_eV": 0.52}, "path": {"about": "From above to below, in r²SCAN+rVV10. Energies count from the landing from above, and the images' include the smearing's entropy.", "steps": [{"minimum_eV": 0.0, "height_A": 1.7, "nearest_neighbours_A": {"N": [2.0, 2.15], "B": [2.06, 2.2, 2.62]}}, {"hop": "climbed", "top_eV": 2.54, "images_height_A": [1.7, 1.7, 2.19, 2.05, 2.36], "images_eV": [0.0, -3.19, -3.97, 2.54, 1.96], "images_cell_moment_muB": [2.0, 2.0, 4.0, 4.0, 4.0], "its_dips_relaxed": [{"minimum_eV": -4.38, "height_A": 2.73, "nearest_neighbours_A": {"N": [2.73], "B": [3.07, 3.1, 3.1]}}]}, {"minimum_eV": 1.96, "height_A": 2.36, "nearest_neighbours_A": {"B": [2.1, 2.19]}}, {"hop": "climbed", "top_eV": 3.16, "images_height_A": [2.36, 1.91, 1.87, 1.69, 1.58, 1.89, 2.15, 1.51, 1.52], "images_eV": [1.96, 2.14, 2.39, 2.77, 3.16, 2.67, 2.45, 0.87, 0.68], "images_cell_moment_muB": [4.0, 2.0, 2.0, 2.0, 2.0, 4.0, 4.0, 0.0, 0.0]}, {"minimum_eV": 0.68, "height_A": 1.52, "nearest_neighbours_A": {"N": [1.95], "B": [2.02, 2.04, 2.08]}}, {"hop": "climbed", "top_eV": 3.15, "images_height_A": [1.52, 1.45, 1.23, 1.1, 0.66, 0.2, -0.42, -0.99], "images_eV": [0.68, 0.96, 1.67, 1.87, 2.34, 2.5, 3.15, 1.84], "images_cell_moment_muB": [0.0, 0.0, 0.0, 0.0, 0.0, 0.0, 2.0, 0.0]}, {"minimum_eV": 1.84, "height_A": -0.99, "nearest_neighbours_A": {"B": [1.87, 2.09, 2.15], "N": [2.05, 2.15]}}, {"hop": "climbed", "top_eV": 1.92, "images_height_A": [-0.99, -1.18, -1.4, -1.5, -1.52], "images_eV": [1.84, 1.92, 0.96, 0.71, 0.68], "images_cell_moment_muB": [0, 0, 0, 0, 0]}, {"minimum_eV": 0.68, "height_A": -1.52, "nearest_neighbours_A": {"N": [1.95], "B": [2.02, 2.04, 2.08]}}], "crosses_this_far_from_the_axis_A": 1.3, "higher_paths_tops_eV": [3.2]}, "structures": {"about": "Cartesian positions in Å, from r²SCAN+rVV10, of the guest and of 24 of the sheet's atoms about its way.", "cell": [[14.996, 0.0, 0.0], [-7.498, 12.987, 0.0], [0.0, 0.0, 14.0]], "empty": ["B -0.38 -0.44 -0.41", "N 0.29 0.62 0.12", "B -1.72 2.45 0.18", "N -0.36 1.90 0.38", "B 1.82 -3.98 -0.34", "B 0.43 -1.92 -0.59", "N 1.75 -2.51 -0.36", "B 1.76 0.66 0.34", "N 2.94 -0.26 0.14", "B 0.75 2.72 0.72", "N 1.98 1.99 0.79", "B 2.96 -1.73 -0.09", "N 4.25 -2.46 -0.05", "B 4.28 0.40 0.23", "B 3.22 2.64 0.67", "N 4.40 1.84 0.42", "N -3.21 -2.63 -0.62", "B -3.01 0.27 -0.32", "N -1.82 -0.55 -0.58", "N -2.97 1.72 -0.06", "B -0.67 -4.13 -0.63", "N 0.61 -4.77 -0.45", "B -1.95 -1.98 -0.74", "N -0.71 -2.74 -0.86"], "landing_from_above": ["W -0.61 -0.09 1.25", "B -0.32 -0.19 -0.79", "N 0.77 0.08 -1.51", "B -1.83 2.51 0.35", "N -0.58 1.84 0.71", "B 1.85 -3.92 0.20", "B 0.57 -1.75 0.42", "N 1.83 -2.46 0.16", "B 1.87 0.47 -0.67", "N 3.09 -0.33 -0.40", "B 0.64 2.53 0.29", "N 1.86 1.82 -0.07", "B 3.07 -1.75 -0.13", "N 4.33 -2.50 -0.10", "B 4.35 0.37 -0.27", "B 3.11 2.53 -0.03", "N 4.37 1.82 -0.18", "N -3.16 -2.57 -0.11", "B -3.07 0.35 -0.26", "N -1.82 -0.46 -0.49", "N -3.06 1.77 0.03", "B -0.65 -3.99 0.28", "N 0.61 -4.68 0.30", "B -1.91 -1.89 -0.12", "N -0.68 -2.54 0.29"], "landing_from_below": ["W 0.82 -0.58 -2.08", "B -0.89 -0.26 -1.05", "N -0.43 0.87 -1.68", "B -1.83 2.57 -0.56", "N -0.53 2.13 -1.10", "B 1.88 -3.98 -0.14", "B 0.49 -1.97 -0.62", "N 1.87 -2.54 -0.39", "B 2.01 0.44 -0.72", "N 3.16 -0.35 -0.28", "B 0.71 2.66 -0.57", "N 1.92 1.87 -0.44", "B 3.12 -1.80 -0.25", "N 4.37 -2.52 -0.04", "B 4.40 0.36 -0.05", "B 3.15 2.54 -0.06", "N 4.40 1.80 0.02", "N -3.14 -2.58 0.46", "B -3.11 0.32 -0.12", "N -1.94 -0.52 -0.16", "N -3.05 1.77 -0.37", "B -0.62 -4.02 0.21", "N 0.64 -4.72 0.04", "B -1.91 -1.92 0.17", "N -0.65 -2.60 0.06"], "deepest_minimum": ["W 0.63 -0.40 2.74", "B -0.63 0.37 0.02", "N 0.62 -0.36 0.02", "B -1.88 2.53 0.00", "N -0.63 1.81 0.00", "B 1.88 -3.97 0.00", "B 0.62 -1.81 0.02", "N 1.88 -2.53 0.00", "B 1.88 0.37 0.02", "N 3.13 -0.36 0.00", "B 0.62 2.53 0.00", "N 1.88 1.81 0.00", "B 3.13 -1.81 0.00", "N 4.37 -2.53 0.00", "B 4.38 0.36 0.00", "B 3.13 2.53 0.00", "N 4.37 1.80 0.00", "N -3.12 -2.53 0.00", "B -3.13 0.36 0.00", "N -1.88 -0.36 0.00", "N -3.12 1.80 0.00", "B -0.63 -3.97 0.00", "N 0.62 -4.69 0.00", "B -1.88 -1.81 0.00", "N -0.63 -2.53 0.00"], "top_of_the_path": ["W 1.27 -1.25 1.38", "B -0.41 -0.47 -0.20", "N 0.29 0.72 -0.11", "B -1.72 2.47 0.12", "N -0.34 1.95 0.21", "B 1.83 -4.01 -0.34", "B 0.39 -1.97 -0.42", "N 1.79 -2.52 -0.40", "B 1.74 0.66 0.31", "N 2.96 -0.26 0.03", "B 0.75 2.74 0.68", "N 1.97 1.99 0.81", "B 3.02 -1.74 -0.17", "N 4.29 -2.48 -0.08", "B 4.31 0.41 0.21", "B 3.21 2.64 0.70", "N 4.40 1.84 0.44", "N -3.23 -2.64 -0.66", "B -3.02 0.26 -0.25", "N -1.85 -0.59 -0.41", "N -2.97 1.72 -0.06", "B -0.68 -4.12 -0.66", "N 0.61 -4.76 -0.45", "B -1.98 -1.99 -0.71", "N -0.75 -2.73 -0.88"]}, "run_times": ["relaxation with r²SCAN+rVV10 in our DFT code (2 atoms): 4 s on 8 vCPUs (AMD EPYC).", "starting structures, relaxed by the learned potential PET-MAD-S 1.6 (72 atoms): 128 s on 4 vCPUs (AMD EPYC).", "r²SCAN+rVV10 relaxations in our DFT code, with searches for lower electronic states, 21 runs (72 to 73 atoms): 30 to 666 s each on 16 vCPUs (AMD EPYC, Intel Xeon).", "a search for resting places and paths, by the learned potential PET-MAD-S 1.6 (73 atoms): 1,403 s on 8 vCPUs (Intel Xeon).", "r²SCAN+rVV10 climbing elastic band in our DFT code, with a search for lower electronic states at its top, 10 runs (73 atoms): 308 to 2,636 s each on 16 vCPUs (AMD EPYC, Intel Xeon).", "single points in our DFT code, with searches for lower electronic states, by r²SCAN+rVV10, rev-vdW-DF2, RPBE, 6 runs (1 to 73 atoms): 46 to 397 s each on 16 vCPUs (AMD EPYC, Intel Xeon).", "HSE06+rVV10 single point in our DFT code, started from r²SCAN+rVV10's, with searches for lower electronic states, 6 runs (1 to 73 atoms): 19 to 56 s each on one H200.", "single points in our DFT code, with searches for lower electronic states, by r²SCAN+rVV10 (72 atoms): 30 s on 16 vCPUs (AMD EPYC).", "r²SCAN+rVV10 relaxation of the solid metal in our DFT code (1 atoms): 9 s on 8 vCPUs (AMD EPYC)."]}